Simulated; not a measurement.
{"material": "amorphous Ta₀.₉Zr₀.₁O₂.₄₅ on 4H-SiC", "family": "amorphous insulators on GaN and silicon carbide", "design": {"channel": "4H-SiC", "host": "Ta", "guest": "Zr", "share": 0.1, "nitrogen": 0}, "what": "one periodic stack of amorphous Ta₀.₉Zr₀.₁O₂.₄₅ and 4H-SiC(0001), with two interfaces", "formula": "Ta24Zr3C120H24O78Si120", "method": "Quenched from the melt with the learned potential PET-MAD, and partly relaxed in r²SCAN with the channel's inner planes held. The barriers use this stack's line-up, HSE06 edges for the channel, and dielectric-dependent PBE0 edges for the vibrating glass. The channel is two mirrored halves, whose backs are capped with hydrogen and face each other across a gap.", "check_against_measurements": {"summary": "Barriers for holes were compared with 18 photoemission values from three groups, mostly of simple oxides on GaN. A change of insulator within one group's values was 0.63 eV off, against 1.03 eV for predicting no change, but among the metal oxides alone it was hardly better than predicting no change. Barriers for electrons failed the same check (1.6 eV off, no better than no change), and oxynitrides, the interface's own dipole and the other properties are unchecked.", "properties": {"barrier for holes": {"bar": "missed, with an error in a change of 0.63 eV, where 0.5 was allowed and predicting no change gives 1.03", "least_change_taken_as_resolved": "0.65 eV"}}, "failed": {"barrier for electrons": "an error in a change of 1.63 eV, against a bar of 0.50 and 1.60 for predicting no change"}}, "caveats": ["The hybrid's gaps of these glasses can miss those of real films by about 2 eV either way. Silica's is 9.9 eV against a measured 8.9 (Afanas'ev and Stesmans, 2000), and MgO's barriers on GaN are 2.3 eV for holes and 0.1 for electrons, against a measured 1.2 and 2.8 (Supardan and colleagues, 2019)."], "caution": "Some of these results are doubtful; see the notes after them.", "quench_ps": 13.8, "barriers_ev": {"electrons": -0.016, "holes": 2.507}, "r2scan_gap_at_one_k_point_ev": 2.164, "largest_force_left_ev_angstrom": 0.14, "structure_from_learned_potential": {"lattice_angstrom": [[9.228, 5.328, 0.0], [-9.228, 5.328, 0.0], [0.0, 0.0, 45.44]], "sites_fractional": [["Si", 0.9994, 0.5063, 0.6069], ["Si", 0.1648, 0.8366, 0.6031], ["Si", 0.0006, 0.0023, 0.6021], ["Si", 0.1715, 0.3406, 0.604], ["Si", 0.3295, 0.6699, 0.6022], ["Si", 0.3325, 0.1708, 0.6043], ["Si", 0.501, 0.5097, 0.6038], ["Si", 0.67, 0.8405, 0.6032], ["Si", 0.5041, 0.0067, 0.6036], ["Si", 0.6689, 0.3388, 0.6025], ["Si", 0.8336, 0.6706, 0.6013], ["Si", 0.8356, 0.17, 0.6021], ["C", 0.1648, 0.6708, 0.5894], ["C", 0.3351, 0.0042, 0.5905], ["C", 0.1671, 0.171, 0.5896], ["C", 0.3346, 0.505, 0.5887], ["C", 0.5006, 0.8377, 0.5901], ["C", 0.5004, 0.3393, 0.5908], ["C", 0.6667, 0.6718, 0.5892], ["C", 0.8356, 0.0044, 0.5884], ["C", 0.6691, 0.1716, 0.5887], ["C", 0.8334, 0.5034, 0.5892], ["C", 0.0006, 0.8373, 0.588], ["C", 0.0027, 0.3386, 0.5908], ["Si", 0.1656, 0.6669, 0.5481], ["Si", 0.3336, 0.0005, 0.5483], ["Si", 0.1666, 0.1675, 0.548], ["Si", 0.3333, 0.5005, 0.5477], ["Si", 0.5, 0.8341, 0.5481], ["Si", 0.5, 0.3346, 0.5483], ["Si", 0.6662, 0.6673, 0.5477], ["Si", 0.8339, 0.0008, 0.5474], ["Si", 0.6672, 0.1675, 0.5475], ["Si", 0.8338, 0.5003, 0.5479], ["Si", 0.0003, 0.8339, 0.5472], ["Si", 0.0007, 0.3348, 0.5486], ["C", 0.1667, 0.5, 0.5339], ["C", 0.3333, 0.8333, 0.5339], ["C", 0.1667, 1.0, 0.5339], ["C", 0.3333, 0.3333, 0.5339], ["C", 0.5, 0.6667, 0.5339], ["C", 0.5, 0.1667, 0.5339], ["C", 0.6667, 0.5, 0.5339], ["C", 0.8333, 0.8333, 0.5339], ["C", 0.6667, 1.0, 0.5339], ["C", 0.8333, 0.3333, 0.5339], ["C", 0.0, 0.6667, 0.5339], ["C", 0.0, 0.1667, 0.5339], ["Si", 0.1667, 0.5, 0.4923], ["Si", 0.3333, 0.8333, 0.4923], ["Si", 0.1667, 1.0, 0.4923], ["Si", 0.3333, 0.3333, 0.4923], ["Si", 0.5, 0.6667, 0.4923], ["Si", 0.5, 0.1667, 0.4923], ["Si", 0.6667, 0.5, 0.4923], ["Si", 0.8333, 0.8333, 0.4923], ["Si", 0.6667, 1.0, 0.4923], ["Si", 0.8333, 0.3333, 0.4923], ["Si", 0.0, 0.6667, 0.4923], ["Si", 0.0, 0.1667, 0.4923], ["C", 0.1667, 0.6667, 0.4784], ["C", 0.3333, 0.0, 0.4784], ["C", 0.1667, 0.1667, 0.4784], ["C", 0.3333, 0.5, 0.4784], ["C", 0.5, 0.8333, 0.4784], ["C", 0.5, 0.3333, 0.4784], ["C", 0.6667, 0.6667, 0.4784], ["C", 0.8333, 0.0, 0.4784], ["C", 0.6667, 0.1667, 0.4784], ["C", 0.8333, 0.5, 0.4784], ["C", 0.0, 0.8333, 0.4784], ["C", 0.0, 0.3333, 0.4784], ["Si", 0.1667, 0.6667, 0.4368], ["Si", 0.3333, 0.0, 0.4368], ["Si", 0.1667, 0.1667, 0.4368], ["Si", 0.3333, 0.5, 0.4368], ["Si", 0.5, 0.8333, 0.4368], ["Si", 0.5, 0.3333, 0.4368], ["Si", 0.6667, 0.6667, 0.4368], ["Si", 0.8333, 0.0, 0.4368], ["Si", 0.6667, 0.1667, 0.4368], ["Si", 0.8333, 0.5, 0.4368], ["Si", 0.0, 0.8333, 0.4368], ["Si", 0.0, 0.3333, 0.4368], ["C", 1.0, 0.5, 0.4231], ["C", 0.1667, 0.8333, 0.4231], ["C", 0.0, 0.0, 0.4231], ["C", 0.1667, 0.3333, 0.4231], ["C", 0.3333, 0.6667, 0.4231], ["C", 0.3333, 0.1667, 0.4231], ["C", 0.5, 0.5, 0.4231], ["C", 0.6667, 0.8333, 0.4231], ["C", 0.5, 1.0, 0.4231], ["C", 0.6667, 0.3333, 0.4231], ["C", 0.8333, 0.6667, 0.4231], ["C", 0.8333, 0.1667, 0.4231], ["Si", 1.0, 0.5, 0.3814], ["Si", 0.1667, 0.8333, 0.3814], ["Si", 0.0, 0.0, 0.3814], ["Si", 0.1667, 0.3333, 0.3814], ["Si", 0.3333, 0.6667, 0.3814], ["Si", 0.3333, 0.1667, 0.3814], ["Si", 0.5, 0.5, 0.3814], ["Si", 0.6667, 0.8333, 0.3814], ["Si", 0.5, 1.0, 0.3814], ["Si", 0.6667, 0.3333, 0.3814], ["Si", 0.8333, 0.6667, 0.3814], ["Si", 0.8333, 0.1667, 0.3814], ["C", 0.1667, 0.6667, 0.3676], ["C", 0.3333, 0.0, 0.3676], ["C", 0.1667, 0.1667, 0.3676], ["C", 0.3333, 0.5, 0.3676], ["C", 0.5, 0.8333, 0.3676], ["C", 0.5, 0.3333, 0.3676], ["C", 0.6667, 0.6667, 0.3676], ["C", 0.8333, 0.0, 0.3676], ["C", 0.6667, 0.1667, 0.3676], ["C", 0.8333, 0.5, 0.3676], ["C", 0.0, 0.8333, 0.3676], ["C", 0.0, 0.3333, 0.3676], ["H", 0.1667, 0.6667, 0.344], ["H", 0.3333, 0.0, 0.344], ["H", 0.1667, 0.1667, 0.344], ["H", 0.3333, 0.5, 0.344], ["H", 0.5, 0.8333, 0.344], ["H", 0.5, 0.3333, 0.344], ["H", 0.6667, 0.6667, 0.344], ["H", 0.8333, 0.0, 0.344], ["H", 0.6667, 0.1667, 0.344], ["H", 0.8333, 0.5, 0.344], ["H", 0.0, 0.8333, 0.344], ["H", 0.0, 0.3333, 0.344], ["Si", 0.9968, 0.5017, 0.0014], ["Si", 0.1672, 0.8376, 0.9999], ["Si", 0.9982, 0.0031, 0.9993], ["Si", 0.1664, 0.3397, 0.9995], ["Si", 0.3319, 0.6733, 0.9985], ["Si", 0.3306, 0.1729, 0.9989], ["Si", 0.4998, 0.5015, 0.999], ["Si", 0.6707, 0.8418, 0.9986], ["Si", 0.4999, 0.0042, 0.9998], ["Si", 0.6654, 0.3367, 0.0008], ["Si", 0.8303, 0.6663, 0.9997], ["Si", 0.8371, 0.1689, 0.9998], ["C", 0.1663, 0.6703, 0.0139], ["C", 0.3334, 0.0058, 0.0133], ["C", 0.1645, 0.1707, 0.0132], ["C", 0.3345, 0.5062, 0.0126], ["C", 0.5003, 0.8365, 0.0126], ["C", 0.4981, 0.3357, 0.014], ["C", 0.665, 0.6704, 0.0126], ["C", 0.8339, 0.0024, 0.0146], ["C", 0.668, 0.1693, 0.0129], ["C", 0.8315, 0.5022, 0.0147], ["C", 0.9988, 0.8352, 0.0126], ["C", 0.0005, 0.3365, 0.0141], ["Si", 0.167, 0.6674, 0.0553], ["Si", 0.3334, 0.0014, 0.0551], ["Si", 0.1661, 0.1674, 0.055], ["Si", 0.3338, 0.5014, 0.0548], ["Si", 0.5001, 0.8335, 0.0548], ["Si", 0.4993, 0.3337, 0.0553], ["Si", 0.6662, 0.6674, 0.0547], ["Si", 0.8335, 0.0002, 0.0554], ["Si", 0.6669, 0.1668, 0.055], ["Si", 0.8329, 0.5005, 0.0557], ["Si", 0.9997, 0.8336, 0.0549], ["Si", 0.0002, 0.3334, 0.0554], ["C", 0.1667, 0.5, 0.0691], ["C", 0.3333, 0.8333, 0.0691], ["C", 0.1667, 1.0, 0.0691], ["C", 0.3333, 0.3333, 0.0691], ["C", 0.5, 0.6667, 0.0691], ["C", 0.5, 0.1667, 0.0691], ["C", 0.6667, 0.5, 0.0691], ["C", 0.8333, 0.8333, 0.0691], ["C", 0.6667, 1.0, 0.0691], ["C", 0.8333, 0.3333, 0.0691], ["C", 0.0, 0.6667, 0.0691], ["C", 0.0, 0.1667, 0.0691], ["Si", 0.1667, 0.5, 0.1108], ["Si", 0.3333, 0.8333, 0.1108], ["Si", 0.1667, 1.0, 0.1108], ["Si", 0.3333, 0.3333, 0.1108], ["Si", 0.5, 0.6667, 0.1108], ["Si", 0.5, 0.1667, 0.1108], ["Si", 0.6667, 0.5, 0.1108], ["Si", 0.8333, 0.8333, 0.1108], ["Si", 0.6667, 1.0, 0.1108], ["Si", 0.8333, 0.3333, 0.1108], ["Si", 0.0, 0.6667, 0.1108], ["Si", 0.0, 0.1667, 0.1108], ["C", 0.1667, 0.6667, 0.1247], ["C", 0.3333, 0.0, 0.1247], ["C", 0.1667, 0.1667, 0.1247], ["C", 0.3333, 0.5, 0.1247], ["C", 0.5, 0.8333, 0.1247], ["C", 0.5, 0.3333, 0.1247], ["C", 0.6667, 0.6667, 0.1247], ["C", 0.8333, 0.0, 0.1247], ["C", 0.6667, 0.1667, 0.1247], ["C", 0.8333, 0.5, 0.1247], ["C", 0.0, 0.8333, 0.1247], ["C", 0.0, 0.3333, 0.1247], ["Si", 0.1667, 0.6667, 0.1662], ["Si", 0.3333, 0.0, 0.1662], ["Si", 0.1667, 0.1667, 0.1662], ["Si", 0.3333, 0.5, 0.1662], ["Si", 0.5, 0.8333, 0.1662], ["Si", 0.5, 0.3333, 0.1662], ["Si", 0.6667, 0.6667, 0.1662], ["Si", 0.8333, 0.0, 0.1662], ["Si", 0.6667, 0.1667, 0.1662], ["Si", 0.8333, 0.5, 0.1662], ["Si", 0.0, 0.8333, 0.1662], ["Si", 0.0, 0.3333, 0.1662], ["C", 1.0, 0.5, 0.18], ["C", 0.1667, 0.8333, 0.18], ["C", 0.0, 0.0, 0.18], ["C", 0.1667, 0.3333, 0.18], ["C", 0.3333, 0.6667, 0.18], ["C", 0.3333, 0.1667, 0.18], ["C", 0.5, 0.5, 0.18], ["C", 0.6667, 0.8333, 0.18], ["C", 0.5, 1.0, 0.18], ["C", 0.6667, 0.3333, 0.18], ["C", 0.8333, 0.6667, 0.18], ["C", 0.8333, 0.1667, 0.18], ["Si", 1.0, 0.5, 0.2216], ["Si", 0.1667, 0.8333, 0.2216], ["Si", 0.0, 0.0, 0.2216], ["Si", 0.1667, 0.3333, 0.2216], ["Si", 0.3333, 0.6667, 0.2216], ["Si", 0.3333, 0.1667, 0.2216], ["Si", 0.5, 0.5, 0.2216], ["Si", 0.6667, 0.8333, 0.2216], ["Si", 0.5, 1.0, 0.2216], ["Si", 0.6667, 0.3333, 0.2216], ["Si", 0.8333, 0.6667, 0.2216], ["Si", 0.8333, 0.1667, 0.2216], ["C", 0.1667, 0.6667, 0.2355], ["C", 0.3333, 0.0, 0.2355], ["C", 0.1667, 0.1667, 0.2355], ["C", 0.3333, 0.5, 0.2355], ["C", 0.5, 0.8333, 0.2355], ["C", 0.5, 0.3333, 0.2355], ["C", 0.6667, 0.6667, 0.2355], ["C", 0.8333, 0.0, 0.2355], ["C", 0.6667, 0.1667, 0.2355], ["C", 0.8333, 0.5, 0.2355], ["C", 0.0, 0.8333, 0.2355], ["C", 0.0, 0.3333, 0.2355], ["H", 0.1667, 0.6667, 0.2591], ["H", 0.3333, 0.0, 0.2591], ["H", 0.1667, 0.1667, 0.2591], ["H", 0.3333, 0.5, 0.2591], ["H", 0.5, 0.8333, 0.2591], ["H", 0.5, 0.3333, 0.2591], ["H", 0.6667, 0.6667, 0.2591], ["H", 0.8333, 0.0, 0.2591], ["H", 0.6667, 0.1667, 0.2591], ["H", 0.8333, 0.5, 0.2591], ["H", 0.0, 0.8333, 0.2591], ["H", 0.0, 0.3333, 0.2591], ["O", 0.9639, 0.6704, 0.6926], ["O", 0.1838, 0.8463, 0.9639], ["Zr", 0.3312, 0.3427, 0.9358], ["O", 0.8341, 0.6915, 0.8637], ["Ta", 0.9331, 0.336, 0.777], ["Ta", 0.0761, 0.3001, 0.8854], ["O", 0.6916, 0.8688, 0.9628], ["Ta", 0.1962, 0.9936, 0.7294], ["O", 0.6061, 0.5545, 0.9114], ["O", 0.3501, 0.1854, 0.7062], ["O", 0.3472, 0.9681, 0.8597], ["Ta", 0.9837, 0.8021, 0.6643], ["O", 0.6306, 0.8361, 0.862], ["O", 0.8166, 0.4196, 0.8587], ["O", 0.759, 0.0981, 0.912], ["O", 0.8222, 0.1534, 0.6389], ["O", 0.0534, 0.4947, 0.8034], ["O", 0.2102, 0.3843, 0.8536], ["O", 0.8395, 0.8373, 0.6848], ["O", 0.322, 0.1735, 0.6398], ["Ta", 0.5345, 0.2988, 0.7257], ["O", 0.4953, 0.4853, 0.9624], ["O", 0.9139, 0.2268, 0.8615], ["O", 0.57, 0.1554, 0.6976], ["O", 0.993, 0.5131, 0.6413], ["O", 0.1988, 0.3545, 0.6401], ["O", 0.2851, 0.8859, 0.7284], ["O", 0.1663, 0.7132, 0.9121], ["O", 0.2317, 0.1512, 0.7568], ["Ta", 0.8466, 0.0117, 0.9375], ["O", 0.3003, 0.3913, 0.6913], ["O", 0.133, 0.8294, 0.8064], ["Ta", 0.8306, 0.99, 0.6685], ["O", 0.2673, 0.7157, 0.7741], ["O", 0.247, 0.4524, 0.9109], ["O", 0.8398, 0.6834, 0.637], ["O", 0.1214, 0.9741, 0.6907], ["O", 0.0186, 0.8592, 0.7494], ["Ta", 0.6798, 0.1863, 0.6625], ["O", 0.6895, 0.8615, 0.6385], ["O", 0.9798, 0.3914, 0.9052], ["O", 0.7903, 0.8533, 0.9094], ["O", 0.8205, 0.6016, 0.8004], ["O", 0.5201, 0.8727, 0.7412], ["O", 0.3206, 0.1911, 0.9632], ["O", 0.5297, 0.0315, 0.6395], ["O", 0.8571, 0.3196, 0.6862], ["O", 0.2551, 0.1541, 0.8426], ["O", 0.8519, 0.1609, 0.9644], ["O", 0.718, 0.4391, 0.7125], ["Ta", 0.319, 0.6955, 0.7334], ["O", 0.1428, 0.8391, 0.6388], ["O", 0.1793, 0.3622, 0.9631], ["Ta", 0.0125, 0.704, 0.8836], ["O", 0.0453, 0.1486, 0.9106], ["O", 0.499, 0.5332, 0.6403], ["Ta", 0.9305, 0.4906, 0.7065], ["O", 0.0823, 0.2942, 0.7703], ["Ta", 0.7403, 0.4261, 0.8236], ["Ta", 0.3623, 0.5474, 0.6653], ["O", 0.0017, 0.1428, 0.684], ["Ta", 0.7128, 0.4925, 0.9352], ["O", 0.3369, 0.0363, 0.9162], ["Ta", 0.6834, 0.7062, 0.8811], ["Ta", 0.7678, 0.2443, 0.8876], ["O", 0.3206, 0.658, 0.6379], ["O", 0.3169, 0.6828, 0.9616], ["Ta", 0.2877, 0.3518, 0.7664], ["O", 0.4478, 0.8566, 0.9038], ["O", 0.3729, 0.7652, 0.8337], ["Ta", 0.3759, 0.3675, 0.8463], ["O", 0.9954, 0.9946, 0.6388], ["O", 0.8855, 0.5876, 0.9134], ["O", 0.7007, 0.0254, 0.6919], ["O", 0.9209, 0.4508, 0.7483], ["O", 0.9084, 0.9175, 0.8042], ["O", 0.6228, 0.1046, 0.8614], ["O", 0.5503, 0.1687, 0.7512], ["Zr", 0.1401, 0.53, 0.9359], ["O", 0.4801, 0.4035, 0.7499], ["O", 0.3211, 0.5302, 0.7482], ["Ta", 0.2675, 0.065, 0.8775], ["O", 0.8107, 0.6437, 0.9641], ["Ta", 0.4958, 0.9026, 0.8647], ["Zr", 0.2047, 0.1958, 0.672], ["O", 0.6631, 0.3474, 0.9652], ["Ta", 0.3364, 0.8868, 0.9363], ["O", 0.486, 0.9933, 0.9635], ["O", 0.547, 0.3492, 0.83], ["O", 0.6746, 0.324, 0.9098], ["O", 0.5166, 0.5533, 0.8589], ["O", 0.138, 0.5818, 0.7131], ["O", 0.6705, 0.3258, 0.6391], ["Ta", 0.1966, 0.6925, 0.813], ["O", 0.9873, 0.0026, 0.9633], ["O", 0.3471, 0.3976, 0.8043], ["O", 0.081, 0.9048, 0.8847], ["O", 0.7653, 0.292, 0.8013], ["Ta", 0.6314, 0.0618, 0.7306], ["O", 0.9943, 0.4973, 0.9657], ["O", 0.4144, 0.684, 0.6958], ["Ta", 0.9583, 0.7999, 0.7894], ["O", 0.3535, 0.2761, 0.8909], ["O", 0.0865, 0.6571, 0.8516], ["O", 0.7986, 0.1546, 0.7528]]}, "structure_after_r2scan": {"lattice_angstrom": [[9.228, 5.328, 0.0], [-9.228, 5.328, 0.0], [0.0, 0.0, 45.44]], "sites_fractional": [["Si", 0.9992, 0.5023, 0.6075], ["Si", 0.1646, 0.8328, 0.6031], ["Si", 0.0005, 0.9984, 0.6019], ["Si", 0.1707, 0.3367, 0.604], ["Si", 0.3297, 0.6661, 0.6025], ["Si", 0.3325, 0.1671, 0.6041], ["Si", 0.5014, 0.5053, 0.6033], ["Si", 0.6697, 0.8362, 0.6029], ["Si", 0.5023, 0.0015, 0.6032], ["Si", 0.6684, 0.3346, 0.6026], ["Si", 0.8328, 0.6663, 0.6013], ["Si", 0.8352, 0.1656, 0.6019], ["C", 0.1648, 0.667, 0.5899], ["C", 0.3341, 0.0007, 0.5904], ["C", 0.1668, 0.1677, 0.5898], ["C", 0.3344, 0.5015, 0.5889], ["C", 0.5002, 0.8337, 0.5901], ["C", 0.5005, 0.3356, 0.5908], ["C", 0.6668, 0.6684, 0.5891], ["C", 0.8356, 0.0008, 0.5885], ["C", 0.6685, 0.1678, 0.5888], ["C", 0.8334, 0.4998, 0.5896], ["C", 0.0001, 0.8335, 0.5882], ["C", 0.0021, 0.3354, 0.5911], ["Si", 0.1656, 0.6663, 0.5483], ["Si", 0.3334, 0.9998, 0.5482], ["Si", 0.1664, 0.1669, 0.548], ["Si", 0.3333, 0.4999, 0.5477], ["Si", 0.4998, 0.8333, 0.548], ["Si", 0.5001, 0.334, 0.5482], ["Si", 0.6662, 0.6667, 0.5476], ["Si", 0.834, 0.0002, 0.5473], ["Si", 0.6671, 0.167, 0.5475], ["Si", 0.8337, 0.4996, 0.548], ["Si", 0.0001, 0.8333, 0.5472], ["Si", 0.0007, 0.3342, 0.5486], ["C", 0.1667, 0.5, 0.5339], ["C", 0.3333, 0.8333, 0.5339], ["C", 0.1667, 1.0, 0.5339], ["C", 0.3333, 0.3333, 0.5339], ["C", 0.5, 0.6667, 0.5339], ["C", 0.5, 0.1667, 0.5339], ["C", 0.6667, 0.5, 0.5339], ["C", 0.8333, 0.8333, 0.5339], ["C", 0.6667, 1.0, 0.5339], ["C", 0.8333, 0.3333, 0.5339], ["C", 0.0, 0.6667, 0.5339], ["C", 0.0, 0.1667, 0.5339], ["Si", 0.1667, 0.5, 0.4923], ["Si", 0.3333, 0.8333, 0.4923], ["Si", 0.1667, 1.0, 0.4923], ["Si", 0.3333, 0.3333, 0.4923], ["Si", 0.5, 0.6667, 0.4923], ["Si", 0.5, 0.1667, 0.4923], ["Si", 0.6667, 0.5, 0.4923], ["Si", 0.8333, 0.8333, 0.4923], ["Si", 0.6667, 1.0, 0.4923], ["Si", 0.8333, 0.3333, 0.4923], ["Si", 0.0, 0.6667, 0.4923], ["Si", 0.0, 0.1667, 0.4923], ["C", 0.1667, 0.6667, 0.4784], ["C", 0.3333, 0.0, 0.4784], ["C", 0.1667, 0.1667, 0.4784], ["C", 0.3333, 0.5, 0.4784], ["C", 0.5, 0.8333, 0.4784], ["C", 0.5, 0.3333, 0.4784], ["C", 0.6667, 0.6667, 0.4784], ["C", 0.8333, 0.0, 0.4784], ["C", 0.6667, 0.1667, 0.4784], ["C", 0.8333, 0.5, 0.4784], ["C", 0.0, 0.8333, 0.4784], ["C", 0.0, 0.3333, 0.4784], ["Si", 0.1667, 0.6667, 0.4368], ["Si", 0.3333, 0.0, 0.4368], ["Si", 0.1667, 0.1667, 0.4368], ["Si", 0.3333, 0.5, 0.4368], ["Si", 0.5, 0.8333, 0.4368], ["Si", 0.5, 0.3333, 0.4368], ["Si", 0.6667, 0.6667, 0.4368], ["Si", 0.8333, 0.0, 0.4368], ["Si", 0.6667, 0.1667, 0.4368], ["Si", 0.8333, 0.5, 0.4368], ["Si", 0.0, 0.8333, 0.4368], ["Si", 0.0, 0.3333, 0.4368], ["C", 1.0, 0.5, 0.4231], ["C", 0.1667, 0.8333, 0.4231], ["C", 0.0, 0.0, 0.4231], ["C", 0.1667, 0.3333, 0.4231], ["C", 0.3333, 0.6667, 0.4231], ["C", 0.3333, 0.1667, 0.4231], ["C", 0.5, 0.5, 0.4231], ["C", 0.6667, 0.8333, 0.4231], ["C", 0.5, 1.0, 0.4231], ["C", 0.6667, 0.3333, 0.4231], ["C", 0.8333, 0.6667, 0.4231], ["C", 0.8333, 0.1667, 0.4231], ["Si", 1.0, 0.5, 0.3814], ["Si", 0.1667, 0.8333, 0.3814], ["Si", 0.0, 0.0, 0.3814], ["Si", 0.1667, 0.3333, 0.3814], ["Si", 0.3333, 0.6667, 0.3814], ["Si", 0.3333, 0.1667, 0.3814], ["Si", 0.5, 0.5, 0.3814], ["Si", 0.6667, 0.8333, 0.3814], ["Si", 0.5, 1.0, 0.3814], ["Si", 0.6667, 0.3333, 0.3814], ["Si", 0.8333, 0.6667, 0.3814], ["Si", 0.8333, 0.1667, 0.3814], ["C", 0.1667, 0.6667, 0.3676], ["C", 0.3333, 0.0, 0.3676], ["C", 0.1667, 0.1667, 0.3676], ["C", 0.3333, 0.5, 0.3676], ["C", 0.5, 0.8333, 0.3676], ["C", 0.5, 0.3333, 0.3676], ["C", 0.6667, 0.6667, 0.3676], ["C", 0.8333, 0.0, 0.3676], ["C", 0.6667, 0.1667, 0.3676], ["C", 0.8333, 0.5, 0.3676], ["C", 0.0, 0.8333, 0.3676], ["C", 0.0, 0.3333, 0.3676], ["H", 0.1667, 0.6667, 0.344], ["H", 0.3333, 0.0, 0.344], ["H", 0.1667, 0.1667, 0.344], ["H", 0.3333, 0.5, 0.344], ["H", 0.5, 0.8333, 0.344], ["H", 0.5, 0.3333, 0.344], ["H", 0.6667, 0.6667, 0.344], ["H", 0.8333, 0.0, 0.344], ["H", 0.6667, 0.1667, 0.344], ["H", 0.8333, 0.5, 0.344], ["H", 0.0, 0.8333, 0.344], ["H", 0.0, 0.3333, 0.344], ["Si", 0.9964, 0.4972, 0.0014], ["Si", 0.1668, 0.8335, 0.9999], ["Si", 0.9977, 0.9983, 0.9998], ["Si", 0.1666, 0.3352, 0.9997], ["Si", 0.3306, 0.6678, 0.9989], ["Si", 0.3309, 0.1689, 0.9992], ["Si", 0.4987, 0.498, 0.9999], ["Si", 0.6693, 0.8361, 0.9995], ["Si", 0.4993, 0.9991, 0.0001], ["Si", 0.6647, 0.3318, 0.0015], ["Si", 0.8296, 0.6611, 0.9997], ["Si", 0.8364, 0.1635, 0.9996], ["C", 0.1652, 0.6664, 0.0138], ["C", 0.3331, 0.0021, 0.0132], ["C", 0.1643, 0.1667, 0.0132], ["C", 0.3335, 0.5023, 0.013], ["C", 0.4993, 0.832, 0.0129], ["C", 0.4979, 0.3322, 0.0143], ["C", 0.6652, 0.6664, 0.0129], ["C", 0.8334, 0.9984, 0.0148], ["C", 0.6676, 0.1648, 0.0129], ["C", 0.8315, 0.4982, 0.0148], ["C", 0.9984, 0.8307, 0.0126], ["C", 0.9999, 0.3321, 0.0139], ["Si", 0.1666, 0.6667, 0.0553], ["Si", 0.3333, 0.0008, 0.055], ["Si", 0.166, 0.1667, 0.055], ["Si", 0.3335, 0.5008, 0.055], ["Si", 0.4997, 0.8326, 0.055], ["Si", 0.4992, 0.3329, 0.0555], ["Si", 0.6663, 0.6667, 0.0549], ["Si", 0.8334, 0.9997, 0.0556], ["Si", 0.6669, 0.1659, 0.0551], ["Si", 0.833, 0.4999, 0.0558], ["Si", 0.9995, 0.8325, 0.0549], ["Si", 1.0, 0.3325, 0.0554], ["C", 0.1667, 0.5, 0.0691], ["C", 0.3333, 0.8333, 0.0691], ["C", 0.1667, 1.0, 0.0691], ["C", 0.3333, 0.3333, 0.0691], ["C", 0.5, 0.6667, 0.0691], ["C", 0.5, 0.1667, 0.0691], ["C", 0.6667, 0.5, 0.0691], ["C", 0.8333, 0.8333, 0.0691], ["C", 0.6667, 1.0, 0.0691], ["C", 0.8333, 0.3333, 0.0691], ["C", 0.0, 0.6667, 0.0691], ["C", 0.0, 0.1667, 0.0691], ["Si", 0.1667, 0.5, 0.1108], ["Si", 0.3333, 0.8333, 0.1108], ["Si", 0.1667, 1.0, 0.1108], ["Si", 0.3333, 0.3333, 0.1108], ["Si", 0.5, 0.6667, 0.1108], ["Si", 0.5, 0.1667, 0.1108], ["Si", 0.6667, 0.5, 0.1108], ["Si", 0.8333, 0.8333, 0.1108], ["Si", 0.6667, 1.0, 0.1108], ["Si", 0.8333, 0.3333, 0.1108], ["Si", 0.0, 0.6667, 0.1108], ["Si", 0.0, 0.1667, 0.1108], ["C", 0.1667, 0.6667, 0.1247], ["C", 0.3333, 0.0, 0.1247], ["C", 0.1667, 0.1667, 0.1247], ["C", 0.3333, 0.5, 0.1247], ["C", 0.5, 0.8333, 0.1247], ["C", 0.5, 0.3333, 0.1247], ["C", 0.6667, 0.6667, 0.1247], ["C", 0.8333, 0.0, 0.1247], ["C", 0.6667, 0.1667, 0.1247], ["C", 0.8333, 0.5, 0.1247], ["C", 0.0, 0.8333, 0.1247], ["C", 0.0, 0.3333, 0.1247], ["Si", 0.1667, 0.6667, 0.1662], ["Si", 0.3333, 0.0, 0.1662], ["Si", 0.1667, 0.1667, 0.1662], ["Si", 0.3333, 0.5, 0.1662], ["Si", 0.5, 0.8333, 0.1662], ["Si", 0.5, 0.3333, 0.1662], ["Si", 0.6667, 0.6667, 0.1662], ["Si", 0.8333, 0.0, 0.1662], ["Si", 0.6667, 0.1667, 0.1662], ["Si", 0.8333, 0.5, 0.1662], ["Si", 0.0, 0.8333, 0.1662], ["Si", 0.0, 0.3333, 0.1662], ["C", 1.0, 0.5, 0.18], ["C", 0.1667, 0.8333, 0.18], ["C", 0.0, 0.0, 0.18], ["C", 0.1667, 0.3333, 0.18], ["C", 0.3333, 0.6667, 0.18], ["C", 0.3333, 0.1667, 0.18], ["C", 0.5, 0.5, 0.18], ["C", 0.6667, 0.8333, 0.18], ["C", 0.5, 1.0, 0.18], ["C", 0.6667, 0.3333, 0.18], ["C", 0.8333, 0.6667, 0.18], ["C", 0.8333, 0.1667, 0.18], ["Si", 1.0, 0.5, 0.2216], ["Si", 0.1667, 0.8333, 0.2216], ["Si", 0.0, 0.0, 0.2216], ["Si", 0.1667, 0.3333, 0.2216], ["Si", 0.3333, 0.6667, 0.2216], ["Si", 0.3333, 0.1667, 0.2216], ["Si", 0.5, 0.5, 0.2216], ["Si", 0.6667, 0.8333, 0.2216], ["Si", 0.5, 1.0, 0.2216], ["Si", 0.6667, 0.3333, 0.2216], ["Si", 0.8333, 0.6667, 0.2216], ["Si", 0.8333, 0.1667, 0.2216], ["C", 0.1667, 0.6667, 0.2355], ["C", 0.3333, 0.0, 0.2355], ["C", 0.1667, 0.1667, 0.2355], ["C", 0.3333, 0.5, 0.2355], ["C", 0.5, 0.8333, 0.2355], ["C", 0.5, 0.3333, 0.2355], ["C", 0.6667, 0.6667, 0.2355], ["C", 0.8333, 0.0, 0.2355], ["C", 0.6667, 0.1667, 0.2355], ["C", 0.8333, 0.5, 0.2355], ["C", 0.0, 0.8333, 0.2355], ["C", 0.0, 0.3333, 0.2355], ["H", 0.1667, 0.6667, 0.2591], ["H", 0.3333, 0.0, 0.2591], ["H", 0.1667, 0.1667, 0.2591], ["H", 0.3333, 0.5, 0.2591], ["H", 0.5, 0.8333, 0.2591], ["H", 0.5, 0.3333, 0.2591], ["H", 0.6667, 0.6667, 0.2591], ["H", 0.8333, 0.0, 0.2591], ["H", 0.6667, 0.1667, 0.2591], ["H", 0.8333, 0.5, 0.2591], ["H", 0.0, 0.8333, 0.2591], ["H", 0.0, 0.3333, 0.2591], ["O", 0.965, 0.6597, 0.6931], ["O", 0.1846, 0.8395, 0.9638], ["Zr", 0.3419, 0.3391, 0.9359], ["O", 0.8344, 0.6717, 0.8649], ["Ta", 0.9345, 0.312, 0.7752], ["Ta", 0.0766, 0.2784, 0.8855], ["O", 0.688, 0.8568, 0.9635], ["Ta", 0.1976, 0.9755, 0.7294], ["O", 0.6022, 0.5269, 0.9127], ["O", 0.3513, 0.1712, 0.7062], ["O", 0.3423, 0.9403, 0.8608], ["Ta", 0.983, 0.7896, 0.6643], ["O", 0.6276, 0.8101, 0.8631], ["O", 0.8122, 0.3945, 0.858], ["O", 0.7567, 0.0765, 0.9119], ["O", 0.8203, 0.1441, 0.6389], ["O", 0.0524, 0.4696, 0.8026], ["O", 0.21, 0.3584, 0.8532], ["O", 0.8417, 0.8288, 0.685], ["O", 0.3236, 0.1681, 0.6397], ["Ta", 0.537, 0.2826, 0.7255], ["O", 0.4914, 0.4824, 0.9636], ["O", 0.9132, 0.2058, 0.8618], ["O", 0.5714, 0.1395, 0.6975], ["O", 0.9928, 0.5065, 0.6421], ["O", 0.1975, 0.3484, 0.6404], ["O", 0.2877, 0.8683, 0.7285], ["O", 0.1676, 0.6962, 0.9125], ["O", 0.2397, 0.1322, 0.7574], ["Ta", 0.8427, 0.9937, 0.9382], ["O", 0.3048, 0.378, 0.691], ["O", 0.1285, 0.8004, 0.807], ["Ta", 0.8326, 0.9806, 0.6681], ["O", 0.2684, 0.6951, 0.7741], ["O", 0.2457, 0.4333, 0.9106], ["O", 0.8379, 0.6748, 0.6373], ["O", 0.1221, 0.961, 0.6909], ["O", 0.0228, 0.8429, 0.7499], ["Ta", 0.676, 0.1742, 0.6615], ["O", 0.6904, 0.8535, 0.6384], ["O", 0.9789, 0.3684, 0.9058], ["O", 0.7839, 0.8269, 0.9114], ["O", 0.8208, 0.5748, 0.8002], ["O", 0.5208, 0.8531, 0.7413], ["O", 0.3243, 0.1862, 0.9633], ["O", 0.5246, 0.0206, 0.6394], ["O", 0.8561, 0.3024, 0.6856], ["O", 0.2621, 0.1308, 0.8422], ["O", 0.8507, 0.1489, 0.9642], ["O", 0.7216, 0.4234, 0.7123], ["Ta", 0.3214, 0.6769, 0.7326], ["O", 0.1434, 0.8327, 0.6391], ["O", 0.1809, 0.3556, 0.9631], ["Ta", 0.0163, 0.6853, 0.8834], ["O", 0.0391, 0.1251, 0.9103], ["O", 0.5004, 0.5239, 0.6402], ["Ta", 0.9325, 0.4754, 0.7047], ["O", 0.085, 0.2713, 0.7692], ["Ta", 0.7389, 0.3976, 0.8222], ["Ta", 0.3596, 0.5321, 0.6641], ["O", 0.0026, 0.1338, 0.6843], ["Ta", 0.7212, 0.478, 0.9356], ["O", 0.3405, 0.0195, 0.9162], ["Ta", 0.6826, 0.6836, 0.8821], ["Ta", 0.767, 0.2225, 0.8872], ["O", 0.3218, 0.6514, 0.6385], ["O", 0.3147, 0.6735, 0.9618], ["Ta", 0.292, 0.3334, 0.766], ["O", 0.4472, 0.8354, 0.9044], ["O", 0.3696, 0.7382, 0.8343], ["Ta", 0.3765, 0.343, 0.8462], ["O", 0.997, 0.9885, 0.639], ["O", 0.8932, 0.5704, 0.9139], ["O", 0.6992, 0.0093, 0.6916], ["O", 0.9242, 0.4283, 0.7465], ["O", 0.909, 0.8876, 0.8066], ["O", 0.6186, 0.0801, 0.8619], ["O", 0.5545, 0.1537, 0.751], ["Zr", 0.1367, 0.5103, 0.9362], ["O", 0.4867, 0.3871, 0.7507], ["O", 0.3243, 0.5132, 0.7482], ["Ta", 0.2666, 0.0429, 0.878], ["O", 0.8106, 0.6329, 0.964], ["Ta", 0.4921, 0.8774, 0.8652], ["Zr", 0.2044, 0.1816, 0.6721], ["O", 0.6622, 0.3362, 0.9658], ["Ta", 0.3367, 0.8691, 0.9372], ["O", 0.486, 0.9827, 0.9639], ["O", 0.5462, 0.3245, 0.8289], ["O", 0.6822, 0.3067, 0.9106], ["O", 0.5175, 0.5262, 0.8601], ["O", 0.1404, 0.5664, 0.7122], ["O", 0.6693, 0.3182, 0.6395], ["Ta", 0.1957, 0.6661, 0.8126], ["O", 0.9868, 0.9926, 0.9638], ["O", 0.3462, 0.3771, 0.8041], ["O", 0.079, 0.885, 0.8849], ["O", 0.7683, 0.2656, 0.8001], ["Ta", 0.6305, 0.042, 0.7301], ["O", 0.9936, 0.4898, 0.9656], ["O", 0.4154, 0.6666, 0.6958], ["Ta", 0.9569, 0.7743, 0.7893], ["O", 0.3515, 0.2559, 0.8907], ["O", 0.0862, 0.6303, 0.8521], ["O", 0.7991, 0.1297, 0.7517]]}, "definitions": "The barrier for holes is the channel's valence edge less the insulator's, and that for electrons is the insulator's conduction edge less the channel's. By our own rule, the glass's valence edge passes over one filled level for every 20 anions, which in oxides usually puts it 0.2 to 0.7 eV under the highest, and with nitrogen can put it further. Its conduction edge passes over up to as many empty levels that are spread over fewer than ten atoms.", "notes_on_the_results": {"known_limit": "Against 12 measured cases on GaN and SiC, ten of this method's conduction edges were within about 0.8 eV, as often high as low. MgO's was about 3 eV too low, and that of an oxide of Al and Ti 1.5 eV too high. So a change in the barrier for electrons between insulators was no better than predicting none. "}, "run_times": ["r²SCAN and HSE06 on the channel's crystal (8 atoms): 8 s on 16 vCPUs (Intel Xeon).", "melt, quench and vibrations of the glass with PET-MAD, 6 runs (100 atoms): 765 to 1,054 s each on 4 vCPUs (Intel Xeon).", "r²SCAN relaxation of the glass in the DFT code, 6 runs (100 atoms): 142 to 385 s each on 16 vCPUs (AMD EPYC, Intel Xeon).", "levels of the glass in the DFT code, once with HSE06 and twice with dielectric-dependent PBE0, 6 runs (100 atoms): 244 to 753 s each on 16 vCPUs (AMD EPYC, Intel Xeon).", "melt and quench of the insulator on the channel with PET-MAD, 10 runs (273 atoms): 821 to 1,779 s each on 16 vCPUs (AMD EPYC, Intel Xeon).", "r²SCAN relaxation of the stack in the DFT code, 10 runs (369 atoms): 221 to 533 s each on 16 vCPUs (AMD EPYC, Intel Xeon)."]}